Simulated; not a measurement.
{"material": "amorphous Hf₀.₈Si₀.₂O₁.₂₂N₀.₅₂ on GaN", "family": "amorphous insulators on GaN and silicon carbide", "design": {"channel": "GaN", "host": "Hf", "guest": "Si", "share": 0.2, "nitrogen": 0.3}, "what": "one periodic stack of amorphous Hf₀.₈Si₀.₂O₁.₂₂N₀.₅₂ and GaN(0001), with two interfaces", "formula": "Ga120Hf33H18N144O55Si8", "method": "Quenched from the melt with the learned potential PET-MAD, and partly relaxed in r²SCAN with the channel's inner planes held. The barriers use this stack's line-up, HSE06 edges for the channel, and dielectric-dependent PBE0 edges for the vibrating glass. The channel is two mirrored halves, whose backs are capped with hydrogen and face each other across a gap.", "check_against_measurements": {"summary": "Barriers for holes were compared with 18 photoemission values from three groups, mostly of simple oxides on GaN. A change of insulator within one group's values was 0.63 eV off, against 1.03 eV for predicting no change, but among the metal oxides alone it was hardly better than predicting no change. Barriers for electrons failed the same check (1.6 eV off, no better than no change), and oxynitrides, the interface's own dipole and the other properties are unchecked.", "properties": {"barrier for holes": {"bar": "missed, with an error in a change of 0.63 eV, where 0.5 was allowed and predicting no change gives 1.03", "least_change_taken_as_resolved": "0.65 eV"}}, "failed": {"barrier for electrons": "an error in a change of 1.63 eV, against a bar of 0.50 and 1.60 for predicting no change"}}, "known_limit": "Against 12 measured cases on GaN and SiC, ten of this method's conduction edges were within about 0.8 eV, as often high as low. MgO's was about 3 eV too low, and that of an oxide of Al and Ti 1.5 eV too high. So a change in the barrier for electrons between insulators was no better than predicting none.", "caveats": ["By our own rule, a cell is partly crystallised if its cations' strongest Bragg peak is over half a perfect crystal's. Glassy ones have 0.15 to 0.4 of it, and some lie between.", "The hybrid's gaps of these glasses can miss those of real films by about 2 eV either way. Silica's is 9.9 eV against a measured 8.9 (Afanas'ev and Stesmans, 2000), and MgO's barriers on GaN are 2.3 eV for holes and 0.1 for electrons, against a measured 1.2 and 2.8 (Supardan and colleagues, 2019)."], "against_photoemission": "This very pair wasn't compared. In the check's HfO₂ on GaN, the barrier for holes is 0.31 eV above the median of 2 series of measurements (whose values span 1.3 eV). Nitrogen moves the valence edge, and this design may miss by another amount.", "quench_ps": 13.8, "partly_crystallised": false, "strongest_bragg_peak_of_the_cations": 0.216, "barriers_ev": {"electrons": 1.64, "holes": -0.06}, "r2scan_gap_at_one_k_point_ev": 1.453, "largest_force_left_ev_angstrom": 0.047, "structure_from_learned_potential": {"lattice_angstrom": [[9.567, 5.524, 0.0], [-9.567, 5.524, 0.0], [0.0, 0.0, 45.076]], "sites_fractional": [["Ga", 0.0069, 0.4935, 0.6228], ["Ga", 0.17, 0.8279, 0.6216], ["Ga", 0.9998, 0.9916, 0.6225], ["Ga", 0.1716, 0.3272, 0.6213], ["Ga", 0.3367, 0.6611, 0.6242], ["Ga", 0.3347, 0.1547, 0.6204], ["Ga", 0.4978, 0.4901, 0.6234], ["Ga", 0.6713, 0.8264, 0.6231], ["Ga", 0.505, 0.9954, 0.6204], ["Ga", 0.6712, 0.3279, 0.622], ["Ga", 0.8359, 0.6611, 0.6217], ["Ga", 0.8366, 0.1592, 0.6219], ["N", 0.1718, 0.661, 0.6081], ["N", 0.3359, 0.9931, 0.6064], ["N", 0.1685, 0.1584, 0.6087], ["N", 0.337, 0.4955, 0.6082], ["N", 0.5039, 0.8262, 0.609], ["N", 0.5012, 0.3257, 0.609], ["N", 0.6659, 0.6561, 0.6089], ["N", 0.834, 0.9924, 0.608], ["N", 0.6709, 0.1631, 0.6077], ["N", 0.8386, 0.4954, 0.6083], ["N", 0.0015, 0.8266, 0.6079], ["N", 0.0046, 0.3266, 0.6079], ["Ga", 0.1676, 0.6658, 0.565], ["Ga", 0.3333, 0.9989, 0.5639], ["Ga", 0.1664, 0.1654, 0.5648], ["Ga", 0.3341, 0.5001, 0.5649], ["Ga", 0.5002, 0.8316, 0.5652], ["Ga", 0.5005, 0.3329, 0.5649], ["Ga", 0.6664, 0.6652, 0.5651], ["Ga", 0.8331, 0.9989, 0.5648], ["Ga", 0.6674, 0.1665, 0.5645], ["Ga", 0.8345, 0.4997, 0.5649], ["Ga", 0.0003, 0.8325, 0.5647], ["Ga", 0.0005, 0.3327, 0.5648], ["N", 0.0, 0.5, 0.5506], ["N", 0.1667, 0.8333, 0.5506], ["N", 0.0, 0.0, 0.5506], ["N", 0.1667, 0.3333, 0.5506], ["N", 0.3333, 0.6667, 0.5506], ["N", 0.3333, 0.1667, 0.5506], ["N", 0.5, 0.5, 0.5506], ["N", 0.6667, 0.8333, 0.5506], ["N", 0.5, 0.0, 0.5506], ["N", 0.6667, 0.3333, 0.5506], ["N", 0.8333, 0.6667, 0.5506], ["N", 0.8333, 0.1667, 0.5506], ["Ga", 0.0, 0.5, 0.5072], ["Ga", 0.1667, 0.8333, 0.5072], ["Ga", 0.0, 0.0, 0.5072], ["Ga", 0.1667, 0.3333, 0.5072], ["Ga", 0.3333, 0.6667, 0.5072], ["Ga", 0.3333, 0.1667, 0.5072], ["Ga", 0.5, 0.5, 0.5072], ["Ga", 0.6667, 0.8333, 0.5072], ["Ga", 0.5, 0.0, 0.5072], ["Ga", 0.6667, 0.3333, 0.5072], ["Ga", 0.8333, 0.6667, 0.5072], ["Ga", 0.8333, 0.1667, 0.5072], ["N", 0.1667, 0.6667, 0.493], ["N", 0.3333, 1.0, 0.493], ["N", 0.1667, 0.1667, 0.493], ["N", 0.3333, 0.5, 0.493], ["N", 0.5, 0.8333, 0.493], ["N", 0.5, 0.3333, 0.493], ["N", 0.6667, 0.6667, 0.493], ["N", 0.8333, 1.0, 0.493], ["N", 0.6667, 0.1667, 0.493], ["N", 0.8333, 0.5, 0.493], ["N", 0.0, 0.8333, 0.493], ["N", 1.0, 0.3333, 0.493], ["Ga", 0.1667, 0.6667, 0.4496], ["Ga", 0.3333, 1.0, 0.4496], ["Ga", 0.1667, 0.1667, 0.4496], ["Ga", 0.3333, 0.5, 0.4496], ["Ga", 0.5, 0.8333, 0.4496], ["Ga", 0.5, 0.3333, 0.4496], ["Ga", 0.6667, 0.6667, 0.4496], ["Ga", 0.8333, 1.0, 0.4496], ["Ga", 0.6667, 0.1667, 0.4496], ["Ga", 0.8333, 0.5, 0.4496], ["Ga", 0.0, 0.8333, 0.4496], ["Ga", 1.0, 0.3333, 0.4496], ["N", 0.0, 0.5, 0.4354], ["N", 0.1667, 0.8333, 0.4354], ["N", 0.0, 0.0, 0.4354], ["N", 0.1667, 0.3333, 0.4354], ["N", 0.3333, 0.6667, 0.4354], ["N", 0.3333, 0.1667, 0.4354], ["N", 0.5, 0.5, 0.4354], ["N", 0.6667, 0.8333, 0.4354], ["N", 0.5, 0.0, 0.4354], ["N", 0.6667, 0.3333, 0.4354], ["N", 0.8333, 0.6667, 0.4354], ["N", 0.8333, 0.1667, 0.4354], ["Ga", 0.0, 0.5, 0.392], ["Ga", 0.1667, 0.8333, 0.392], ["Ga", 0.0, 0.0, 0.392], ["Ga", 0.1667, 0.3333, 0.392], ["Ga", 0.3333, 0.6667, 0.392], ["Ga", 0.3333, 0.1667, 0.392], ["Ga", 0.5, 0.5, 0.392], ["Ga", 0.6667, 0.8333, 0.392], ["Ga", 0.5, 0.0, 0.392], ["Ga", 0.6667, 0.3333, 0.392], ["Ga", 0.8333, 0.6667, 0.392], ["Ga", 0.8333, 0.1667, 0.392], ["N", 0.1667, 0.6667, 0.3778], ["N", 0.3333, 1.0, 0.3778], ["N", 0.1667, 0.1667, 0.3778], ["N", 0.3333, 0.5, 0.3778], ["N", 0.5, 0.8333, 0.3778], ["N", 0.5, 0.3333, 0.3778], ["N", 0.6667, 0.6667, 0.3778], ["N", 0.8333, 1.0, 0.3778], ["N", 0.6667, 0.1667, 0.3778], ["N", 0.8333, 0.5, 0.3778], ["N", 0.0, 0.8333, 0.3778], ["N", 1.0, 0.3333, 0.3778], ["H", 0.3333, 1.0, 0.3551], ["H", 0.1667, 0.1667, 0.3551], ["H", 0.3333, 0.5, 0.3551], ["H", 0.5, 0.8333, 0.3551], ["H", 0.6667, 0.6667, 0.3551], ["H", 0.6667, 0.1667, 0.3551], ["H", 0.8333, 0.5, 0.3551], ["H", 0.0, 0.8333, 0.3551], ["H", 1.0, 0.3333, 0.3551], ["Ga", 0.0046, 0.5115, 0.0028], ["Ga", 0.167, 0.8346, 0.9997], ["Ga", 0.997, 0.0045, 0.9988], ["Ga", 0.1648, 0.3354, 0.9995], ["Ga", 0.3317, 0.6692, 0.0038], ["Ga", 0.3275, 0.1708, 0.0009], ["Ga", 0.4967, 0.5048, 0.0026], ["Ga", 0.6637, 0.8426, 0.9998], ["Ga", 0.5005, 0.008, 0.006], ["Ga", 0.6682, 0.3437, 0.9988], ["Ga", 0.8291, 0.6723, 0.9955], ["Ga", 0.8311, 0.1739, 0.0019], ["N", 0.1695, 0.6746, 0.0162], ["N", 0.3277, 0.004, 0.0151], ["N", 0.1603, 0.1679, 0.0145], ["N", 0.3301, 0.5007, 0.0157], ["N", 0.4982, 0.8367, 0.0155], ["N", 0.4977, 0.3366, 0.0135], ["N", 0.6645, 0.6738, 0.0134], ["N", 0.8332, 0.0062, 0.014], ["N", 0.6689, 0.1792, 0.0161], ["N", 0.8345, 0.5112, 0.014], ["N", 0.9984, 0.8367, 0.0114], ["N", 0.0011, 0.3393, 0.0142], ["Ga", 0.1669, 0.668, 0.0589], ["Ga", 0.3312, 0.0, 0.0583], ["Ga", 0.1654, 0.1665, 0.0577], ["Ga", 0.3326, 0.4991, 0.0586], ["Ga", 0.5005, 0.8331, 0.0587], ["Ga", 0.5002, 0.3331, 0.0576], ["Ga", 0.6676, 0.668, 0.0572], ["Ga", 0.8338, 0.0007, 0.0576], ["Ga", 0.6683, 0.1697, 0.0587], ["Ga", 0.833, 0.5019, 0.0572], ["Ga", 0.9992, 0.8331, 0.0564], ["Ga", 0.0008, 0.3341, 0.0578], ["N", 0.0, 0.5, 0.0718], ["N", 0.1667, 0.8333, 0.0718], ["N", 0.0, 0.0, 0.0718], ["N", 0.1667, 0.3333, 0.0718], ["N", 0.3333, 0.6667, 0.0718], ["N", 0.3333, 0.1667, 0.0718], ["N", 0.5, 0.5, 0.0718], ["N", 0.6667, 0.8333, 0.0718], ["N", 0.5, 0.0, 0.0718], ["N", 0.6667, 0.3333, 0.0718], ["N", 0.8333, 0.6667, 0.0718], ["N", 0.8333, 0.1667, 0.0718], ["Ga", 0.0, 0.5, 0.1152], ["Ga", 0.1667, 0.8333, 0.1152], ["Ga", 0.0, 0.0, 0.1152], ["Ga", 0.1667, 0.3333, 0.1152], ["Ga", 0.3333, 0.6667, 0.1152], ["Ga", 0.3333, 0.1667, 0.1152], ["Ga", 0.5, 0.5, 0.1152], ["Ga", 0.6667, 0.8333, 0.1152], ["Ga", 0.5, 0.0, 0.1152], ["Ga", 0.6667, 0.3333, 0.1152], ["Ga", 0.8333, 0.6667, 0.1152], ["Ga", 0.8333, 0.1667, 0.1152], ["N", 0.1667, 0.6667, 0.1294], ["N", 0.3333, 1.0, 0.1294], ["N", 0.1667, 0.1667, 0.1294], ["N", 0.3333, 0.5, 0.1294], ["N", 0.5, 0.8333, 0.1294], ["N", 0.5, 0.3333, 0.1294], ["N", 0.6667, 0.6667, 0.1294], ["N", 0.8333, 1.0, 0.1294], ["N", 0.6667, 0.1667, 0.1294], ["N", 0.8333, 0.5, 0.1294], ["N", 0.0, 0.8333, 0.1294], ["N", 1.0, 0.3333, 0.1294], ["Ga", 0.1667, 0.6667, 0.1729], ["Ga", 0.3333, 1.0, 0.1729], ["Ga", 0.1667, 0.1667, 0.1729], ["Ga", 0.3333, 0.5, 0.1729], ["Ga", 0.5, 0.8333, 0.1729], ["Ga", 0.5, 0.3333, 0.1729], ["Ga", 0.6667, 0.6667, 0.1729], ["Ga", 0.8333, 1.0, 0.1729], ["Ga", 0.6667, 0.1667, 0.1729], ["Ga", 0.8333, 0.5, 0.1729], ["Ga", 0.0, 0.8333, 0.1729], ["Ga", 1.0, 0.3333, 0.1729], ["N", 0.0, 0.5, 0.1871], ["N", 0.1667, 0.8333, 0.1871], ["N", 0.0, 0.0, 0.1871], ["N", 0.1667, 0.3333, 0.1871], ["N", 0.3333, 0.6667, 0.1871], ["N", 0.3333, 0.1667, 0.1871], ["N", 0.5, 0.5, 0.1871], ["N", 0.6667, 0.8333, 0.1871], ["N", 0.5, 0.0, 0.1871], ["N", 0.6667, 0.3333, 0.1871], ["N", 0.8333, 0.6667, 0.1871], ["N", 0.8333, 0.1667, 0.1871], ["Ga", 0.0, 0.5, 0.2305], ["Ga", 0.1667, 0.8333, 0.2305], ["Ga", 0.0, 0.0, 0.2305], ["Ga", 0.1667, 0.3333, 0.2305], ["Ga", 0.3333, 0.6667, 0.2305], ["Ga", 0.3333, 0.1667, 0.2305], ["Ga", 0.5, 0.5, 0.2305], ["Ga", 0.6667, 0.8333, 0.2305], ["Ga", 0.5, 0.0, 0.2305], ["Ga", 0.6667, 0.3333, 0.2305], ["Ga", 0.8333, 0.6667, 0.2305], ["Ga", 0.8333, 0.1667, 0.2305], ["N", 0.1667, 0.6667, 0.2447], ["N", 0.3333, 1.0, 0.2447], ["N", 0.1667, 0.1667, 0.2447], ["N", 0.3333, 0.5, 0.2447], ["N", 0.5, 0.8333, 0.2447], ["N", 0.5, 0.3333, 0.2447], ["N", 0.6667, 0.6667, 0.2447], ["N", 0.8333, 1.0, 0.2447], ["N", 0.6667, 0.1667, 0.2447], ["N", 0.8333, 0.5, 0.2447], ["N", 0.0, 0.8333, 0.2447], ["N", 1.0, 0.3333, 0.2447], ["H", 0.3333, 1.0, 0.2673], ["H", 0.1667, 0.1667, 0.2673], ["H", 0.3333, 0.5, 0.2673], ["H", 0.5, 0.8333, 0.2673], ["H", 0.6667, 0.6667, 0.2673], ["H", 0.6667, 0.1667, 0.2673], ["H", 0.8333, 0.5, 0.2673], ["H", 0.0, 0.8333, 0.2673], ["H", 1.0, 0.3333, 0.2673], ["O", 0.2724, 0.2422, 0.8902], ["Hf", 0.6736, 0.4963, 0.6895], ["Hf", 0.9996, 0.5832, 0.8625], ["Si", 0.2557, 0.0901, 0.8775], ["Hf", 0.0239, 0.6665, 0.684], ["O", 0.4873, 0.9969, 0.6607], ["O", 0.4501, 0.4256, 0.7672], ["N", 0.0396, 0.4033, 0.8566], ["O", 0.5567, 0.4449, 0.8288], ["O", 0.1169, 0.9199, 0.8017], ["O", 0.347, 0.6346, 0.6652], ["Hf", 0.449, 0.246, 0.7562], ["O", 0.8148, 0.1977, 0.9606], ["O", 0.9672, 0.7318, 0.8813], ["Hf", 0.7918, 0.8494, 0.8004], ["Hf", 0.7143, 0.8713, 0.868], ["Hf", 0.4091, 0.4719, 0.808], ["O", 0.8392, 0.4952, 0.7111], ["O", 0.5172, 0.1151, 0.7716], ["Si", 0.9669, 0.8648, 0.8663], ["O", 0.5402, 0.1505, 0.9169], ["N", 0.1178, 0.0066, 0.8551], ["O", 0.6152, 0.888, 0.7126], ["N", 0.6949, 0.3951, 0.9575], ["N", 0.2141, 0.3183, 0.8257], ["Hf", 0.8627, 0.8749, 0.6947], ["N", 0.019, 0.4885, 0.6651], ["O", 0.6732, 0.8939, 0.9597], ["N", 0.3946, 0.8723, 0.9173], ["O", 0.9968, 0.8122, 0.7121], ["N", 0.3208, 0.5451, 0.9111], ["Si", 0.4635, 0.6316, 0.8888], ["N", 0.3026, 0.5913, 0.796], ["Hf", 0.6358, 0.2615, 0.8772], ["N", 0.6335, 0.6793, 0.8987], ["N", 0.6977, 0.9766, 0.7782], ["O", 0.993, 0.37, 0.7165], ["O", 0.4883, 0.7772, 0.8731], ["O", 0.1599, 0.6976, 0.7163], ["O", 0.1975, 0.7112, 0.883], ["Hf", 0.8002, 0.8581, 0.9332], ["O", 0.0135, 0.4873, 0.9085], ["Si", 0.3437, 0.9738, 0.6744], ["Hf", 0.3546, 0.0146, 0.9388], ["Hf", 0.4853, 0.7943, 0.7989], ["N", 0.2473, 0.1153, 0.7328], ["O", 0.7172, 0.9692, 0.9054], ["N", 0.7904, 0.4518, 0.8591], ["O", 0.3514, 0.1875, 0.7983], ["Hf", 0.6364, 0.5178, 0.9349], ["N", 0.7946, 0.6946, 0.9545], ["O", 0.6907, 0.422, 0.7624], ["Si", 0.324, 0.4987, 0.9468], ["Hf", 0.2133, 0.37, 0.8677], ["O", 0.4906, 0.458, 0.666], ["O", 0.3646, 0.9735, 0.7105], ["O", 0.9814, 0.9731, 0.6626], ["Hf", 0.3274, 0.2712, 0.6897], ["O", 0.2077, 0.0172, 0.9109], ["O", 0.4116, 0.5309, 0.859], ["O", 0.0881, 0.1668, 0.7712], ["O", 0.5107, 0.0359, 0.9665], ["Hf", 0.4501, 0.0964, 0.8172], ["Si", 0.1088, 0.1503, 0.7366], ["Hf", 0.1818, 0.8979, 0.7327], ["Hf", 0.8614, 0.3926, 0.7514], ["O", 0.9061, 0.9247, 0.893], ["N", 0.6582, 0.6475, 0.7157], ["O", 0.8369, 0.1636, 0.6623], ["O", 0.8386, 0.6548, 0.6644], ["O", 0.0288, 0.5338, 0.9621], ["N", 0.1891, 0.8358, 0.6634], ["Si", 0.1759, 0.8109, 0.805], ["Hf", 0.2149, 0.6837, 0.929], ["O", 0.634, 0.9157, 0.8327], ["O", 0.3317, 0.1214, 0.6644], ["N", 0.349, 0.8825, 0.8205], ["N", 0.5899, 0.6806, 0.7953], ["O", 0.4741, 0.5095, 0.9586], ["O", 0.8436, 0.7547, 0.771], ["Hf", 0.8589, 0.3821, 0.942], ["O", 0.6897, 0.3441, 0.6635], ["O", 0.9588, 0.0352, 0.7224], ["N", 0.8138, 0.7768, 0.8439], ["N", 0.1943, 0.341, 0.9576], ["Hf", 0.3718, 0.8739, 0.8716], ["N", 0.7934, 0.2491, 0.902], ["Hf", 0.6031, 0.0094, 0.7431], ["O", 0.0507, 0.256, 0.9018], ["Hf", 0.0881, 0.4728, 0.8069], ["O", 0.1874, 0.2954, 0.7162], ["O", 0.2952, 0.1495, 0.9598], ["O", 0.6787, 0.7989, 0.6639], ["Hf", 0.1493, 0.1697, 0.932], ["O", 0.8778, 0.3015, 0.7918], ["Hf", 0.1206, 0.109, 0.8118], ["Hf", 0.6629, 0.5917, 0.7595], ["O", 0.2021, 0.8254, 0.9586], ["N", 0.4036, 0.0938, 0.8647], ["O", 0.7281, 0.2069, 0.7261], ["Hf", 0.6488, 0.0581, 0.9331], ["O", 0.2047, 0.3309, 0.6626], ["N", 0.0526, 0.5234, 0.7665], ["O", 0.5042, 0.3325, 0.7135], ["O", 0.2011, 0.8031, 0.7688], ["Hf", 0.1692, 0.4576, 0.6899], ["Hf", 0.6866, 0.5564, 0.8594], ["Hf", 0.521, 0.7041, 0.6942], ["O", 0.3182, 0.6328, 0.9626], ["Hf", 0.2459, 0.6444, 0.7514], ["O", 0.4354, 0.8252, 0.7584], ["Hf", 0.8327, 0.3051, 0.6859], ["Hf", 0.7809, 0.117, 0.8117], ["N", 0.9139, 0.0497, 0.823], ["Si", 0.9632, 0.3322, 0.8899], ["O", 0.9839, 0.0168, 0.9551], ["O", 0.6421, 0.1652, 0.8363], ["O", 0.3317, 0.5762, 0.7197], ["O", 0.5932, 0.4134, 0.8955], ["N", 0.0795, 0.6513, 0.8218]]}, "structure_after_r2scan": {"lattice_angstrom": [[9.567, 5.524, 0.0], [-9.567, 5.524, 0.0], [0.0, 0.0, 45.076]], "sites_fractional": [["Ga", 0.0073, 0.4949, 0.6229], ["Ga", 0.171, 0.8293, 0.6216], ["Ga", 0.0005, 0.9926, 0.6223], ["Ga", 0.1724, 0.3283, 0.6212], ["Ga", 0.3371, 0.6618, 0.6239], ["Ga", 0.3354, 0.156, 0.6205], ["Ga", 0.4989, 0.4922, 0.6234], ["Ga", 0.6718, 0.8283, 0.6235], ["Ga", 0.5056, 0.9968, 0.6201], ["Ga", 0.6716, 0.3296, 0.622], ["Ga", 0.8369, 0.6629, 0.622], ["Ga", 0.8373, 0.1611, 0.6218], ["N", 0.1724, 0.6623, 0.608], ["N", 0.3366, 0.9947, 0.6062], ["N", 0.1694, 0.1594, 0.6084], ["N", 0.3378, 0.4964, 0.6079], ["N", 0.5046, 0.8275, 0.6089], ["N", 0.5016, 0.327, 0.6089], ["N", 0.6671, 0.6583, 0.609], ["N", 0.8345, 0.9938, 0.6079], ["N", 0.6716, 0.1648, 0.6075], ["N", 0.8389, 0.497, 0.6082], ["N", 0.0022, 0.8276, 0.6077], ["N", 0.0056, 0.3279, 0.6078], ["Ga", 0.1676, 0.6659, 0.5651], ["Ga", 0.3333, 0.9991, 0.5639], ["Ga", 0.1665, 0.1656, 0.5648], ["Ga", 0.3342, 0.5003, 0.565], ["Ga", 0.5003, 0.8317, 0.5653], ["Ga", 0.5005, 0.3331, 0.5651], ["Ga", 0.6666, 0.6655, 0.5654], ["Ga", 0.833, 0.9991, 0.565], ["Ga", 0.6675, 0.1669, 0.5646], ["Ga", 0.8346, 0.5001, 0.5651], ["Ga", 0.0002, 0.8325, 0.5648], ["Ga", 0.0007, 0.333, 0.5649], ["N", 0.0, 0.5, 0.5506], ["N", 0.1667, 0.8333, 0.5506], ["N", 0.0, 0.0, 0.5506], ["N", 0.1667, 0.3333, 0.5506], ["N", 0.3333, 0.6667, 0.5506], ["N", 0.3333, 0.1667, 0.5506], ["N", 0.5, 0.5, 0.5506], ["N", 0.6667, 0.8333, 0.5506], ["N", 0.5, 0.0, 0.5506], ["N", 0.6667, 0.3333, 0.5506], ["N", 0.8333, 0.6667, 0.5506], ["N", 0.8333, 0.1667, 0.5506], ["Ga", 0.0, 0.5, 0.5072], ["Ga", 0.1667, 0.8333, 0.5072], ["Ga", 0.0, 0.0, 0.5072], ["Ga", 0.1667, 0.3333, 0.5072], ["Ga", 0.3333, 0.6667, 0.5072], ["Ga", 0.3333, 0.1667, 0.5072], ["Ga", 0.5, 0.5, 0.5072], ["Ga", 0.6667, 0.8333, 0.5072], ["Ga", 0.5, 0.0, 0.5072], ["Ga", 0.6667, 0.3333, 0.5072], ["Ga", 0.8333, 0.6667, 0.5072], ["Ga", 0.8333, 0.1667, 0.5072], ["N", 0.1667, 0.6667, 0.493], ["N", 0.3333, 1.0, 0.493], ["N", 0.1667, 0.1667, 0.493], ["N", 0.3333, 0.5, 0.493], ["N", 0.5, 0.8333, 0.493], ["N", 0.5, 0.3333, 0.493], ["N", 0.6667, 0.6667, 0.493], ["N", 0.8333, 1.0, 0.493], ["N", 0.6667, 0.1667, 0.493], ["N", 0.8333, 0.5, 0.493], ["N", 0.0, 0.8333, 0.493], ["N", 1.0, 0.3333, 0.493], ["Ga", 0.1667, 0.6667, 0.4496], ["Ga", 0.3333, 1.0, 0.4496], ["Ga", 0.1667, 0.1667, 0.4496], ["Ga", 0.3333, 0.5, 0.4496], ["Ga", 0.5, 0.8333, 0.4496], ["Ga", 0.5, 0.3333, 0.4496], ["Ga", 0.6667, 0.6667, 0.4496], ["Ga", 0.8333, 1.0, 0.4496], ["Ga", 0.6667, 0.1667, 0.4496], ["Ga", 0.8333, 0.5, 0.4496], ["Ga", 0.0, 0.8333, 0.4496], ["Ga", 1.0, 0.3333, 0.4496], ["N", 0.0, 0.5, 0.4354], ["N", 0.1667, 0.8333, 0.4354], ["N", 0.0, 0.0, 0.4354], ["N", 0.1667, 0.3333, 0.4354], ["N", 0.3333, 0.6667, 0.4354], ["N", 0.3333, 0.1667, 0.4354], ["N", 0.5, 0.5, 0.4354], ["N", 0.6667, 0.8333, 0.4354], ["N", 0.5, 0.0, 0.4354], ["N", 0.6667, 0.3333, 0.4354], ["N", 0.8333, 0.6667, 0.4354], ["N", 0.8333, 0.1667, 0.4354], ["Ga", 0.0, 0.5, 0.392], ["Ga", 0.1667, 0.8333, 0.392], ["Ga", 0.0, 0.0, 0.392], ["Ga", 0.1667, 0.3333, 0.392], ["Ga", 0.3333, 0.6667, 0.392], ["Ga", 0.3333, 0.1667, 0.392], ["Ga", 0.5, 0.5, 0.392], ["Ga", 0.6667, 0.8333, 0.392], ["Ga", 0.5, 0.0, 0.392], ["Ga", 0.6667, 0.3333, 0.392], ["Ga", 0.8333, 0.6667, 0.392], ["Ga", 0.8333, 0.1667, 0.392], ["N", 0.1667, 0.6667, 0.3778], ["N", 0.3333, 1.0, 0.3778], ["N", 0.1667, 0.1667, 0.3778], ["N", 0.3333, 0.5, 0.3778], ["N", 0.5, 0.8333, 0.3778], ["N", 0.5, 0.3333, 0.3778], ["N", 0.6667, 0.6667, 0.3778], ["N", 0.8333, 1.0, 0.3778], ["N", 0.6667, 0.1667, 0.3778], ["N", 0.8333, 0.5, 0.3778], ["N", 0.0, 0.8333, 0.3778], ["N", 1.0, 0.3333, 0.3778], ["H", 0.3333, 1.0, 0.3551], ["H", 0.1667, 0.1667, 0.3551], ["H", 0.3333, 0.5, 0.3551], ["H", 0.5, 0.8333, 0.3551], ["H", 0.6667, 0.6667, 0.3551], ["H", 0.6667, 0.1667, 0.3551], ["H", 0.8333, 0.5, 0.3551], ["H", 0.0, 0.8333, 0.3551], ["H", 1.0, 0.3333, 0.3551], ["Ga", 0.0021, 0.5108, 0.0024], ["Ga", 0.1653, 0.8346, 0.9993], ["Ga", 0.9947, 0.0041, 0.9986], ["Ga", 0.1631, 0.3349, 0.9993], ["Ga", 0.3296, 0.6689, 0.0036], ["Ga", 0.3251, 0.1699, 0.0002], ["Ga", 0.4946, 0.5047, 0.0021], ["Ga", 0.6611, 0.8426, 0.9997], ["Ga", 0.4979, 0.0084, 0.0052], ["Ga", 0.6651, 0.3427, 0.9982], ["Ga", 0.8263, 0.6719, 0.9949], ["Ga", 0.8288, 0.1736, 0.0014], ["N", 0.1673, 0.6741, 0.0161], ["N", 0.3255, 0.0038, 0.0151], ["N", 0.1586, 0.1675, 0.0144], ["N", 0.3286, 0.5008, 0.0157], ["N", 0.4956, 0.8373, 0.0153], ["N", 0.4952, 0.3365, 0.0133], ["N", 0.662, 0.6736, 0.0134], ["N", 0.8312, 0.0062, 0.014], ["N", 0.6667, 0.1784, 0.016], ["N", 0.832, 0.5104, 0.0138], ["N", 0.9964, 0.8364, 0.0114], ["N", 0.9992, 0.3388, 0.0142], ["Ga", 0.1665, 0.6679, 0.0586], ["Ga", 0.3308, 0.0001, 0.058], ["Ga", 0.1652, 0.1664, 0.0574], ["Ga", 0.3324, 0.4991, 0.0584], ["Ga", 0.5002, 0.8334, 0.0584], ["Ga", 0.4998, 0.3331, 0.0572], ["Ga", 0.6672, 0.6679, 0.057], ["Ga", 0.8337, 0.0009, 0.0574], ["Ga", 0.6679, 0.1696, 0.0584], ["Ga", 0.8325, 0.5018, 0.0569], ["Ga", 0.9989, 0.8331, 0.0561], ["Ga", 0.0004, 0.334, 0.0575], ["N", 0.0, 0.5, 0.0718], ["N", 0.1667, 0.8333, 0.0718], ["N", 0.0, 0.0, 0.0718], ["N", 0.1667, 0.3333, 0.0718], ["N", 0.3333, 0.6667, 0.0718], ["N", 0.3333, 0.1667, 0.0718], ["N", 0.5, 0.5, 0.0718], ["N", 0.6667, 0.8333, 0.0718], ["N", 0.5, 0.0, 0.0718], ["N", 0.6667, 0.3333, 0.0718], ["N", 0.8333, 0.6667, 0.0718], ["N", 0.8333, 0.1667, 0.0718], ["Ga", 0.0, 0.5, 0.1152], ["Ga", 0.1667, 0.8333, 0.1152], ["Ga", 0.0, 0.0, 0.1152], ["Ga", 0.1667, 0.3333, 0.1152], ["Ga", 0.3333, 0.6667, 0.1152], ["Ga", 0.3333, 0.1667, 0.1152], ["Ga", 0.5, 0.5, 0.1152], ["Ga", 0.6667, 0.8333, 0.1152], ["Ga", 0.5, 0.0, 0.1152], ["Ga", 0.6667, 0.3333, 0.1152], ["Ga", 0.8333, 0.6667, 0.1152], ["Ga", 0.8333, 0.1667, 0.1152], ["N", 0.1667, 0.6667, 0.1294], ["N", 0.3333, 1.0, 0.1294], ["N", 0.1667, 0.1667, 0.1294], ["N", 0.3333, 0.5, 0.1294], ["N", 0.5, 0.8333, 0.1294], ["N", 0.5, 0.3333, 0.1294], ["N", 0.6667, 0.6667, 0.1294], ["N", 0.8333, 1.0, 0.1294], ["N", 0.6667, 0.1667, 0.1294], ["N", 0.8333, 0.5, 0.1294], ["N", 0.0, 0.8333, 0.1294], ["N", 1.0, 0.3333, 0.1294], ["Ga", 0.1667, 0.6667, 0.1729], ["Ga", 0.3333, 1.0, 0.1729], ["Ga", 0.1667, 0.1667, 0.1729], ["Ga", 0.3333, 0.5, 0.1729], ["Ga", 0.5, 0.8333, 0.1729], ["Ga", 0.5, 0.3333, 0.1729], ["Ga", 0.6667, 0.6667, 0.1729], ["Ga", 0.8333, 1.0, 0.1729], ["Ga", 0.6667, 0.1667, 0.1729], ["Ga", 0.8333, 0.5, 0.1729], ["Ga", 0.0, 0.8333, 0.1729], ["Ga", 1.0, 0.3333, 0.1729], ["N", 0.0, 0.5, 0.1871], ["N", 0.1667, 0.8333, 0.1871], ["N", 0.0, 0.0, 0.1871], ["N", 0.1667, 0.3333, 0.1871], ["N", 0.3333, 0.6667, 0.1871], ["N", 0.3333, 0.1667, 0.1871], ["N", 0.5, 0.5, 0.1871], ["N", 0.6667, 0.8333, 0.1871], ["N", 0.5, 0.0, 0.1871], ["N", 0.6667, 0.3333, 0.1871], ["N", 0.8333, 0.6667, 0.1871], ["N", 0.8333, 0.1667, 0.1871], ["Ga", 0.0, 0.5, 0.2305], ["Ga", 0.1667, 0.8333, 0.2305], ["Ga", 0.0, 0.0, 0.2305], ["Ga", 0.1667, 0.3333, 0.2305], ["Ga", 0.3333, 0.6667, 0.2305], ["Ga", 0.3333, 0.1667, 0.2305], ["Ga", 0.5, 0.5, 0.2305], ["Ga", 0.6667, 0.8333, 0.2305], ["Ga", 0.5, 0.0, 0.2305], ["Ga", 0.6667, 0.3333, 0.2305], ["Ga", 0.8333, 0.6667, 0.2305], ["Ga", 0.8333, 0.1667, 0.2305], ["N", 0.1667, 0.6667, 0.2447], ["N", 0.3333, 1.0, 0.2447], ["N", 0.1667, 0.1667, 0.2447], ["N", 0.3333, 0.5, 0.2447], ["N", 0.5, 0.8333, 0.2447], ["N", 0.5, 0.3333, 0.2447], ["N", 0.6667, 0.6667, 0.2447], ["N", 0.8333, 1.0, 0.2447], ["N", 0.6667, 0.1667, 0.2447], ["N", 0.8333, 0.5, 0.2447], ["N", 0.0, 0.8333, 0.2447], ["N", 1.0, 0.3333, 0.2447], ["H", 0.3333, 1.0, 0.2673], ["H", 0.1667, 0.1667, 0.2673], ["H", 0.3333, 0.5, 0.2673], ["H", 0.5, 0.8333, 0.2673], ["H", 0.6667, 0.6667, 0.2673], ["H", 0.6667, 0.1667, 0.2673], ["H", 0.8333, 0.5, 0.2673], ["H", 0.0, 0.8333, 0.2673], ["H", 1.0, 0.3333, 0.2673], ["O", 0.2616, 0.2373, 0.8902], ["Hf", 0.6749, 0.5005, 0.6899], ["Hf", 0.9973, 0.5814, 0.8622], ["Si", 0.2402, 0.0834, 0.8774], ["Hf", 0.0265, 0.6686, 0.6847], ["O", 0.4886, 0.0, 0.66], ["O", 0.4564, 0.4438, 0.7645], ["N", 0.0343, 0.4027, 0.8567], ["O", 0.5705, 0.4684, 0.8284], ["O", 0.194, 0.9658, 0.8056], ["O", 0.3472, 0.6347, 0.6644], ["Hf", 0.4576, 0.2633, 0.7561], ["O", 0.8102, 0.1993, 0.9607], ["O", 0.9412, 0.7202, 0.8786], ["Hf", 0.7859, 0.861, 0.8001], ["Hf", 0.7015, 0.8687, 0.8688], ["Hf", 0.4115, 0.4699, 0.8069], ["O", 0.8409, 0.4994, 0.7108], ["O", 0.4982, 0.1122, 0.7711], ["Si", 0.9539, 0.8652, 0.866], ["O", 0.5304, 0.1457, 0.9151], ["N", 0.101, 0.0078, 0.855], ["O", 0.5985, 0.8876, 0.7125], ["N", 0.6867, 0.3913, 0.9569], ["N", 0.207, 0.3259, 0.825], ["Hf", 0.8658, 0.8734, 0.6943], ["N", 0.0194, 0.4904, 0.6649], ["O", 0.667, 0.8937, 0.96], ["N", 0.3926, 0.8707, 0.9175], ["O", 0.0037, 0.8174, 0.7122], ["N", 0.3142, 0.543, 0.911], ["Si", 0.4566, 0.6272, 0.8886], ["N", 0.3007, 0.5905, 0.7952], ["Hf", 0.6306, 0.262, 0.8758], ["N", 0.6264, 0.6779, 0.8991], ["N", 0.6867, 0.9821, 0.778], ["O", 0.9926, 0.3718, 0.7162], ["O", 0.4789, 0.7715, 0.8726], ["O", 0.1645, 0.7034, 0.7163], ["O", 0.188, 0.7207, 0.8838], ["Hf", 0.7936, 0.858, 0.9336], ["O", 0.008, 0.4874, 0.9083], ["Si", 0.3454, 0.9757, 0.6742], ["Hf", 0.3488, 0.0158, 0.9378], ["Hf", 0.4823, 0.7962, 0.7987], ["N", 0.25, 0.1189, 0.7309], ["O", 0.7118, 0.9707, 0.9058], ["N", 0.7879, 0.4479, 0.8581], ["O", 0.3685, 0.2304, 0.7988], ["Hf", 0.6309, 0.5162, 0.9344], ["N", 0.7902, 0.6931, 0.9541], ["O", 0.6871, 0.4254, 0.7617], ["Si", 0.3182, 0.4974, 0.9468], ["Hf", 0.2068, 0.3686, 0.8676], ["O", 0.4946, 0.4631, 0.6654], ["O", 0.3693, 0.9768, 0.7101], ["O", 0.9833, 0.9739, 0.6621], ["Hf", 0.3275, 0.2711, 0.6898], ["O", 0.1938, 0.0109, 0.9109], ["O", 0.4036, 0.5264, 0.8589], ["O", 0.0925, 0.1654, 0.7702], ["O", 0.5047, 0.0431, 0.9662], ["Hf", 0.4229, 0.0909, 0.8161], ["Si", 0.1102, 0.1502, 0.7355], ["Hf", 0.1877, 0.901, 0.733], ["Hf", 0.8598, 0.3932, 0.7517], ["O", 0.8975, 0.9221, 0.894], ["N", 0.6666, 0.6579, 0.7154], ["O", 0.8368, 0.169, 0.6619], ["O", 0.8421, 0.6606, 0.6644], ["O", 0.0228, 0.5329, 0.9619], ["N", 0.191, 0.8375, 0.6631], ["Si", 0.1902, 0.8124, 0.8061], ["Hf", 0.2128, 0.6862, 0.9289], ["O", 0.6347, 0.9176, 0.8325], ["O", 0.3336, 0.1236, 0.6639], ["N", 0.3573, 0.8743, 0.8216], ["N", 0.5893, 0.6855, 0.7936], ["O", 0.469, 0.5077, 0.9585], ["O", 0.8508, 0.7714, 0.7722], ["Hf", 0.8536, 0.3817, 0.9416], ["O", 0.6922, 0.3495, 0.6631], ["O", 0.9595, 0.0369, 0.7214], ["N", 0.8052, 0.7873, 0.8435], ["N", 0.1887, 0.3396, 0.9575], ["Hf", 0.3664, 0.8746, 0.8711], ["N", 0.7861, 0.2489, 0.9018], ["Hf", 0.5899, 0.0116, 0.7428], ["O", 0.0427, 0.2545, 0.9021], ["Hf", 0.0883, 0.4709, 0.8068], ["O", 0.1858, 0.2967, 0.7156], ["O", 0.2895, 0.1485, 0.9595], ["O", 0.6787, 0.8043, 0.6641], ["Hf", 0.1404, 0.1678, 0.9316], ["O", 0.8684, 0.3036, 0.7915], ["Hf", 0.1193, 0.1223, 0.812], ["Hf", 0.6699, 0.6043, 0.7598], ["O", 0.1988, 0.8266, 0.9585], ["N", 0.3854, 0.0859, 0.8639], ["O", 0.7239, 0.2091, 0.726], ["Hf", 0.6404, 0.059, 0.9325], ["O", 0.2061, 0.3316, 0.662], ["N", 0.052, 0.5202, 0.7665], ["O", 0.5062, 0.3367, 0.7125], ["O", 0.187, 0.7974, 0.7696], ["Hf", 0.1691, 0.4569, 0.6897], ["Hf", 0.6976, 0.5657, 0.8602], ["Hf", 0.5197, 0.7062, 0.6943], ["O", 0.3147, 0.632, 0.9627], ["Hf", 0.2454, 0.6425, 0.7515], ["O", 0.4248, 0.828, 0.7588], ["Hf", 0.8311, 0.3072, 0.6863], ["Hf", 0.7695, 0.1214, 0.8118], ["N", 0.9143, 0.064, 0.82], ["Si", 0.9568, 0.3319, 0.8899], ["O", 0.9781, 0.0159, 0.9555], ["O", 0.6212, 0.1613, 0.8354], ["O", 0.3302, 0.5769, 0.7191], ["O", 0.5928, 0.4159, 0.8948], ["N", 0.0809, 0.6546, 0.8222]]}, "definitions": "The barrier for holes is the channel's valence edge less the insulator's, and that for electrons is the insulator's conduction edge less the channel's. By our own rule, the glass's valence edge passes over one filled level for every 20 anions, which in oxides usually puts it 0.2 to 0.7 eV under the highest, and with nitrogen can put it further. Its conduction edge passes over up to as many empty levels that are spread over fewer than ten atoms.", "run_times": ["r²SCAN and HSE06 on the channel's crystal (4 atoms): 11 s on 16 vCPUs (Intel Xeon).", "melt, quench and vibrations of the glass with PET-MAD, 6 runs (107 atoms): 1,680 to 2,233 s each on 4 vCPUs (AMD EPYC).", "r²SCAN relaxation of the glass in the DFT code, 6 runs (107 atoms): 261 to 727 s each on 16 vCPUs (AMD EPYC, Intel Xeon).", "levels of the glass in the DFT code, once with HSE06 and twice with dielectric-dependent PBE0, 6 runs (107 atoms): 474 to 997 s each on 16 vCPUs (AMD EPYC, Intel Xeon).", "melt and quench of the insulator on the channel with PET-MAD, 10 runs (288 atoms): 1,169 to 2,552 s each on 16 vCPUs (AMD EPYC).", "r²SCAN relaxation of the stack in the DFT code, 10 runs (378 atoms): 394 to 1,116 s each on 16 vCPUs (AMD EPYC, Intel Xeon)."]}